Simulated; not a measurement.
{"film": "amorphous In–Zn oxide (In:Zn = 1:3)", "defect": "a proton", "series": "Protons in whole cells of amorphous In–Ga–Zn oxides, from film to film", "method": "Plane-wave PAW DFT in our DFT code, at the one k-point (¼, ¼, ¼) and at the film's own fixed lattice. r²SCAN found the structures, with the middle of a smooth cutoff at 330 eV in the searches and then at 540 eV. HSE06, DD-PBE0 and HISS are single points at those structures, at 510 eV. DD-PBE0 has 1/ε∞ = 0.252 of exact exchange, by the film's calculated ε∞, and HISS is a double range-separated hybrid. An even number of electrons was relaxed without spin, and then tested for a lower magnetic state in r²SCAN, but not in the hybrids. \"HSE06, relaxed\" has each structure converged again in HSE06. The search alone was at the k-point (½, ½, ½). A site is named by the metals about its O in the perfect film. The proton was relaxed from three starts on every O, and from more on the lower ones, with no anneal of the film. The hydride was relaxed in holes throughout the cell, and again about the lowest. A minimum or a hop wasn't kept if its atoms that move over 0.5 Å are 20 or more, and form a chain across the cell, and so join their own images. A glass can relax for good when it's disturbed. So at low or limiting minima the defect was undone and the film relaxed, and any gain of over 0.05 eV was added back there, and at each minimum that is nearer to that film than to the first. That test can miss a gain, so a low site may still owe some of its depth to one. It can also find a gain that a form hadn't taken, which puts that form too high. At −1, H was also searched throughout the cell as a hydroxyl beside two electrons that metals trap, mostly by drawing two metals together as the O between them made way. That search was at (¼, ¼, ¼), and passed over any form whose undoing left the glass itself lower. Each such form has its own correction for images. It had no hops, so how fast it arises is unknown. The table's energies are r²SCAN single points at 540 eV on the search's structures. An O's lowest minimum may also be one that the search for hops came upon, and the low sites were searched hardest. The cell's lowest were relaxed again at 540 eV. A linear fit of ours, of the hybrids' energies to interatomic distances, then picked any further minima of charge +1 that a hybrid might put under the lowest, and up to three of those were converged too. One was passed over if it lay in another relaxed film, or if its own or a neighbour's undoing showed a gain in r²SCAN, or by that fit one of over half its depth in a hybrid. No value is the fit's. A formation energy has the Fermi level at the same method's conduction edge, with the atoms at rest, counts O from ½O₂ and H from ½H₂, and has Kumagai and Oba's correction for a charge's images, as the mean over the cell's converged structures at that charge. The level is the Fermi level at which the lowest forms that were found at the two charges tie, wherever they lie in the cell. It's counted from that edge, so one in the gap is negative. Lengths, charges and harmonic wavenumbers are r²SCAN's. In, Ga and Zn count as bonded to O within 2.65, 2.35 and 2.5 Å, and to H within 2.45, 2.2 and 2.25. A bond to O is broken or made if it passes that by 0.15 Å on both sides.", "film's_making": "The film is modelled by 7 cubic, periodic and stoichiometric cells of 153 atoms, with no surface and no hydrogen of their own. A learned potential cooled each from a melt, at 30 K/ps from 1,900 to 700 K, at no pressure. Most compositions were cooled more slowly, but those like this one then tend to crystallise. 3 more of this film's cells were dropped for beginning to crystallise. r²SCAN relaxed the cells to zero pressure, though a cube keeps a shear stress of about 1 GPa, and aged them: it put a vacancy (neutral, and +2) or a proton at each O, or a hydride beside each metal atom, relaxed, undid that and relaxed again, and kept any form that was over 0.04 eV lower with no O–O or metal–metal bond. A wider search can still find lower ones. A sputtered or ALD film isn't made so, and its structure may differ.", "known_errors": "In six cells of different compositions, r²SCAN's search for the proton went on with more starts at every O and about 70% more hops, which lowered the lowest site in one, by 0.06 eV. An anneal by a learned potential, of 32 ps at up to 900 K, then led to a deeper site in two, by 0.12 and 0.18 eV (9 and 15% of the long-range barrier), or in all six, by up to 0.5, if changes that span the cell count. None of those cells was of lowered density. Some of a site's depth in a hybrid may be a gain of the film's that r²SCAN lacks. The remaining tests were of defects at single sites in such films. Forms in five compositions were relaxed again in cells eight times as large, in r²SCAN at the lower cutoff and with no new search. Some bare vacancies then gave their electrons to the band, and fell by 0.4 to 1.5 eV (30% of r²SCAN's gap or more), so the small cell can hold forms that a film wouldn't. They were all three neutral ones whose filled level lay within 0.3 eV of the conduction edge, three of 13 from there to 0.7, and seven of nine at +1 within 0.6, but none of 13 deeper forms. With electrons kept at the defect, 39 levels moved by 0.05 eV (root mean square; 4% of that gap), and 81 formation energies by 0.06, but 20 others, in which more than five atoms move over 0.5 Å, by 0.18 (15%). At the same structures, 16 r²SCAN levels differed in VASP by 0.04 eV, and 40 formation energies by 0.07 (root mean squares; 3 and 5% of the gap). From each method's conduction edge, 29 levels lay on average 0.57 eV higher in r²SCAN than in the RPA with G₀W₀'s edge, and 0.40 higher in HSE06 (19 and 14% of G₀W₀'s gap). DD-PBE0's and HISS's differed from the RPA's by 2 and 5% of it (root mean squares), though their gaps are 17% wider. Those tests were made before the hydroxyl was searched at −1. With about twice the starts its energy stayed within 0.05 eV at 17 of 24 sites, fell at six, by up to 0.3 eV (about 25% of r²SCAN's gap), and rose at one, by 0.4. A site then also starts from the whole cell's other minima, which lowered about one in eight, by a median of 0.3 eV and up to 1.2. Others may be missed by as much. In cells eight times as large, 20 forms with two electrons trapped beside one H were relaxed again too. Five of the nine whose filled level lay over r²SCAN's conduction edge or within 0.3 eV of it gave them to the band, but none of 11 deeper ones. With their electrons kept, their levels moved by 0.05 eV (root mean square; 3% of r²SCAN's gap). With the hydroxyl, 13 r²SCAN levels differed in VASP by 0.02 eV (2% of the gap), and 11 lay on average 0.57 eV over the RPA's, HSE06's 0.36 over, DD-PBE0's 0.04 under and HISS's 0.06 over (19, 12, 1 and 2% of G₀W₀'s gap). The correction for images puts its whole charge at the H, which by a model of two point charges lowers its level by about 0.02 eV.", "lab_check": "We found no measured thermodynamic level or formation energy of this defect in an amorphous film, so those and their trends with composition are unchecked. r²SCAN and HSE06 make H a shallow donor in crystalline ZnO, In₂O₃ and β-Ga₂O₃, as H or muonium is observed to be, while DD-PBE0 and HISS put its (+1/−1) level 0.3 eV under β-Ga₂O₃'s conduction edge. In dense amorphous InGaZnO₄ each method makes the lowest H⁺ stabler than the lowest H⁻ up to the conduction edge, in all eight cells, and in HSE06 no neutral atom was stable at any of 58 sites, as measured carriers and muons imply. A hydroxyl beside two trapped electrons, which was searched after that check, is stabler than the cell's lowest H⁺ at the edge in one of them in DD-PBE0 and HISS, and in none in r²SCAN or HSE06. With no bar set, H⁻'s filled level there (at the 50 or so sites where it stood out from the valence band) was on average 27% shallower in HSE06 than a measured state that grows with H but may be OH's, and 3 to 6% deeper in HISS and DD-PBE0. Five of hydrogen's harmonic wavenumbers in crystalline ZnO and In₂O₃ were 5.3% from measured ones in r²SCAN (root mean square, with the stretches' anharmonicity taken out), which just misses our bar of 5%. HSE06's gap of amorphous InGaZnO₄ is 21% under measured ones, and DD-PBE0's and HISS's are 8 to 9% over.", "cell": {"name": "cell 7", "atoms": "In18 Zn54 O81", "side_Å": 12.42, "film's_density_g/cm³": 6.03, "defects_per_cm³": "5e+20"}, "table_in_r²SCAN": {"columns": "the O and its metals; and at its lowest minimum, H's distances to that O and to the next in Å, the furthest move of an atom of the film in Å, and the energy. Energies are in eV, over the table's lowest.", "rows": ["72 Zn4 0.968 2.36 2.1 0.57", "73 In2Zn2 0.989 2.00 0.8 1.34", "74 In2Zn2 1.013 1.60 0.8 1.06", "75 In2Zn2 1.060 1.42 1.4 0.39", "76 InZn3 0.969 2.70 0.4 0.69", "77 Zn4 0.973 2.27 0.6 0.91", "78 Zn4 0.971 2.48 1.2 1.02", "79 InZn3 0.978 1.90 0.8 0.79", "80 InZn3 0.977 2.08 0.8 1.22", "82 InZn3 0.972 2.50 0.7 1.43", "83 InZn3 0.979 1.99 0.5 0.78", "84 Zn3 0.973 2.38 1.6 0.52", "85 Zn4 0.969 2.55 1.6 0.59", "86 In3 0.974 1.92 0.2 0.69", "88 In3Zn 1.048 1.47 0.8 1.15", "89 In2Zn2 0.984 1.86 0.8 0.85", "90 In3Zn 0.969 2.23 0.3 0.48", "91 In2Zn2 0.976 1.88 1.0 0.67", "92 InZn3 0.975 2.43 0.5 1.49", "93 In2Zn2 1.019 1.60 0.6 0.60", "94 InZn3 0.974 2.36 0.7 1.42", "95 Zn4 0.968 2.45 1.0 0.83", "96 InZn2 0.970 2.10 0.7 0.71", "97 InZn3 0.983 1.83 1.1 0.56", "98 In2Zn2 0.978 2.01 0.7 0.71", "99 InZn3 0.987 1.93 0.7 1.33", "100 In2Zn2 1.025 1.50 2.1 0.36", "101 Zn4 0.981 2.01 0.7 1.05", "102 InZn3 0.977 2.06 1.7 0.88", "103 InZn3 0.970 2.36 0.9 1.10", "104 Zn4 0.980 2.27 0.7 1.70", "105 InZn3 0.965 2.61 1.1 0.59", "106 Zn4 1.018 1.56 0.8 0.49", "107 In2Zn2 1.001 1.70 1.0 1.02", "108 InZn3 0.997 1.61 1.1 0.42", "109 InZn3 1.006 1.64 0.7 0.45", "110 InZn3 1.019 1.47 1.9 0.51", "111 InZn3 0.974 2.46 0.5 1.27", "112 InZn3 1.027 1.53 0.7 0.93", "113 Zn4 1.014 1.63 1.1 0.50", "114 In3Zn 0.979 1.83 0.8 0.77", "115 InZn3 0.985 1.75 0.7 0.78", "116 In2Zn2 1.000 1.73 0.4 1.16", "117 In3Zn 1.003 1.63 0.7 0.94", "118 InZn3 1.002 1.70 0.7 1.06", "119 InZn3 0.973 2.12 1.2 0.24", "120 InZn2 1.016 1.47 0.7 0.00", "121 InZn3 0.982 1.87 1.1 0.37", "122 In3Zn 0.968 2.33 0.4 0.74", "123 Zn4 0.972 2.25 1.5 0.17", "124 In3Zn 0.991 1.70 0.8 0.89", "125 Zn4 0.965 2.36 0.8 0.21", "126 InZn3 0.980 2.06 1.3 1.03", "127 In3 1.055 1.46 0.7 0.73", "128 In2Zn2 0.987 1.84 0.4 1.82", "129 InZn3 1.001 1.73 1.2 1.00", "130 InZn3 0.975 2.19 0.8 0.92", "131 InZn3 0.970 2.01 1.1 1.04", "132 Zn4 1.004 1.71 0.8 1.12", "133 InZn3 0.979 1.93 0.6 1.43", "134 In2Zn2 0.983 2.04 0.6 1.43", "135 InZn2 1.023 1.54 0.9 0.41", "136 Zn4 0.978 2.25 0.7 1.36", "137 InZn3 0.972 2.55 1.2 0.90", "138 InZn4 1.001 1.71 0.8 1.21", "139 In2Zn2 1.014 1.59 0.7 0.74", "140 InZn2 0.992 1.68 0.2 0.49", "141 In3Zn 1.016 1.55 0.3 0.76", "142 Zn4 0.974 1.98 0.8 0.64", "143 In3Zn 0.973 2.07 0.8 1.11", "144 In2Zn2 0.983 1.84 0.6 1.10", "145 Zn5 1.034 1.58 0.5 0.94", "146 InZn3 0.996 1.76 1.4 0.89", "147 InZn3 0.966 2.46 0.4 1.57", "148 Zn4 1.000 1.75 0.9 0.52", "149 InZn3 0.992 1.81 1.4 0.77", "150 Zn4 0.982 2.19 0.9 0.98", "151 Zn4 0.970 2.73 0.7 1.22", "152 InZn3 0.979 2.02 0.7 0.69"], "mean_eV": 0.86, "standard_deviation_eV": 0.37, "mean_by_metals_eV": {"InZn2": "0.40 at 4 sites", "Zn4": "0.82 at 17 sites", "In3Zn": "0.85 at 8 sites", "InZn3": "0.92 at 31 sites", "In2Zn2": "0.95 at 14 sites"}}, "O_on_which_no_minimum_was_kept": {"InZn3": 2}, "cell's_gap_eV": {"r²SCAN": 0.84, "HSE06": 1.93, "DD-PBE0": 2.64, "HISS": 2.81, "HSE06, relaxed": 1.99}, "lowest_at_charge_+1": [{"site": "O 120 (InZn2)", "its_metals_in_the_perfect_film_(and_how_many_O_each_has)": "Zn at 1.93 Å (4 O), Zn at 2.03 Å (5 O), In at 2.09 Å (5 O)", "hydrogen_is": "a hydroxyl", "hydrogen": [{"nearest_O_Å": 1.015, "next_O_Å": 1.47, "between_those_O_Å": 2.48, "nearest_O's_metals": "Zn at 1.99 Å (4 O), Zn at 2.12 Å (5 O), In at 2.18 Å (6 O)", "Bader_charge_e": 0.62}], "H's_wavenumbers_cm⁻¹": [2669, 1236, 988], "film's_change": {"furthest_move": "Zn by 0.71 Å", "move_over_0.5_Å": "1 Zn and 1 O", "bonds_broken": "1 Zn–O", "bonds_made": "1 In–O and 1 Zn–O"}, "atoms_within_3.5_Å_xyz": "H 0.00 0.00 0.00; O 0.77 0.57 0.33; O -1.19 -0.84 -0.24; Zn 0.11 -2.07 -1.01; Zn -0.25 1.41 1.84; In -2.45 0.83 -0.73; Zn -1.56 -1.58 1.55; In 2.59 -0.54 0.77; Zn 0.66 0.94 -2.59; O 1.07 -1.05 -2.56; Zn 1.66 2.46 0.01; O 1.75 -2.41 -0.07; O -0.88 -0.27 2.84; O -1.21 1.47 -2.36; O -2.85 1.01 1.29; O 0.07 3.27 1.01", "formation_energy_eV": {"r²SCAN": -1.56, "HSE06": -1.45, "DD-PBE0": -1.15, "HISS": -1.28, "HSE06, relaxed": -1.41}}, {"site": "O 120 (InZn2)", "its_metals_in_the_perfect_film_(and_how_many_O_each_has)": "Zn at 1.93 Å (4 O), Zn at 2.03 Å (5 O), In at 2.09 Å (5 O)", "hydrogen_is": "a hydroxyl", "hydrogen": [{"nearest_O_Å": 1.023, "next_O_Å": 1.46, "between_those_O_Å": 2.47, "nearest_O's_metals": "Zn at 2.02 Å (4 O), Zn at 2.11 Å (5 O), In at 2.16 Å (6 O)", "Bader_charge_e": 0.63}], "H's_wavenumbers_cm⁻¹": [2533, 1264, 996], "film's_change": {"furthest_move": "Zn by 0.35 Å"}, "atoms_within_3.5_Å_xyz": "H 0.00 0.00 0.00; O 0.80 0.54 0.34; O -1.22 -0.77 -0.23; Zn -0.24 1.45 1.81; Zn -0.01 -2.10 -1.02; Zn -1.64 -1.53 1.54; In -2.49 0.89 -0.71; In 2.59 -0.59 0.77; Zn 0.59 0.99 -2.59; O 0.95 -1.00 -2.53; Zn 1.68 2.43 0.00; O -0.96 -0.18 2.80; O -1.29 1.52 -2.36; O 1.61 -2.78 -0.20; O 0.02 3.27 0.96; O -2.98 1.05 1.29; O 1.82 -1.43 2.57", "formation_energy_eV": {"r²SCAN": -1.48, "HSE06": -1.33, "DD-PBE0": -1.02, "HISS": -1.07, "HSE06, relaxed": -1.29}}], "lowest_H⁻_at_charge_−1,_from_145_starts": [{"hydrogen_is": "H on metal", "hydrogen": [{"nearest_O_Å": 2.506, "its_metals": "Zn at 1.67 Å (4 O), In at 1.79 Å (4 O)", "Bader_charge_e": -0.41}], "H's_wavenumbers_cm⁻¹": [1792, 952, 588], "film's_change": {"furthest_move": "O by 1.21 Å", "move_over_0.5_Å": "1 O", "bonds_broken": "1 In–O", "bonds_made": "1 In–O and 1 Zn–O"}, "atoms_within_3.5_Å_xyz": "H 0.00 0.00 0.00; Zn -0.80 -0.30 -1.44; In 1.70 0.42 0.35; O -0.19 -2.25 -1.09; O -1.03 1.90 1.36; O 0.95 -0.04 2.45; O -2.69 -0.46 -0.51; O -1.01 1.84 -1.84; Zn -0.39 2.75 -0.32; O 1.55 2.44 -0.25; Zn -2.59 1.14 0.67; O 2.62 -0.36 -1.44; Zn 0.17 -1.81 2.63; O -0.15 -0.23 -3.38; Zn -0.12 1.43 3.11; Zn 1.85 -2.49 -1.50", "formation_energy_eV": {"r²SCAN": 1.11, "HSE06": 0.95, "DD-PBE0": 0.63, "HISS": 0.54, "HSE06, relaxed": 0.92}}, {"hydrogen_is": "H on metal", "hydrogen": [{"nearest_O_Å": 2.451, "its_metals": "Zn at 1.85 Å (4 O), In at 1.87 Å (5 O)", "Bader_charge_e": -0.42}], "H's_wavenumbers_cm⁻¹": [1346, 973, 506], "film's_change": {"furthest_move": "O by 0.27 Å"}, "atoms_within_3.5_Å_xyz": "H 0.00 0.00 0.00; Zn -0.30 -0.45 1.77; In 1.42 -0.90 -0.82; O 0.74 -2.09 1.04; O -1.24 1.37 1.64; O 1.32 1.24 -1.87; O -0.15 -2.36 -1.61; Zn 2.09 1.12 1.77; O -1.81 2.10 -1.04; Zn -0.55 1.59 -2.52; O 3.04 0.06 0.47; Zn -2.85 1.22 0.48; O 1.36 2.70 0.90; In -0.65 3.05 0.50; O 0.96 0.33 3.19", "formation_energy_eV": {"r²SCAN": 1.25, "HSE06": 1.12, "DD-PBE0": 0.81, "HISS": 0.77, "HSE06, relaxed": 1.09}}], "level_(+1/−1)_with_H⁻_alone_at_−1,_from_the_conduction_edge_eV": {"r²SCAN": 1.33, "HSE06": 1.2, "DD-PBE0": 0.89, "HISS": 0.91, "HSE06, relaxed": 1.17}, "methods_agree_on_its_sign": true, "lowest_hydroxyls_beside_two_trapped_electrons_at_charge_−1,_from_405_starts": [{"hydrogen_is": "a hydroxyl", "hydrogen": [{"nearest_O_Å": 0.981, "next_O_Å": 1.72, "between_those_O_Å": 2.68, "nearest_O's_metals": "Zn at 1.91 Å (4 O), Zn at 1.93 Å (4 O)", "Bader_charge_e": 0.61}], "trapped_electrons": {"of_the_highest_filled_level": "In with 4 O has 23% (and gains 0.81 e), In with 4 O has 8% (and gains 0.30 e)", "closest_of_those_metals": "In–In at 2.84 Å, against 3.20 in the perfect film"}, "H's_wavenumbers_cm⁻¹": [3372, 1125, 739], "film's_change": {"furthest_move": "O by 1.61 Å", "move_over_0.5_Å": "2 O and 1 In", "bonds_broken": "4 In–O and 1 Zn–O"}, "atoms_within_3.5_Å_xyz": "H 0.00 0.00 0.00; O 0.16 0.59 0.76; O 0.12 -0.96 -1.42; Zn 1.94 0.26 1.39; Zn -1.03 2.11 0.58; O -2.07 1.17 -0.95; Zn -0.91 0.37 -2.41; Zn 2.10 -0.92 -1.44; Zn -0.70 -2.61 -0.54; O 2.70 -1.30 0.33; O -2.47 -2.10 -0.14; Zn -3.04 -0.61 -1.14; O 1.38 -1.04 2.87", "formation_energy_eV": {"r²SCAN": 0.82, "HSE06": 0.5, "DD-PBE0": 0.19, "HISS": 0.13, "HSE06, relaxed": 0.47}, "notes": ["Here, in r²SCAN, the highest filled level lies over the conduction edge or within 0.3 eV of it, so in a larger cell the band may take its electrons.", "Converging it again in HSE06 moved an atom by 0.6 Å, to another structure, whose energy is the one given."]}, {"hydrogen_is": "a hydroxyl", "hydrogen": [{"nearest_O_Å": 0.971, "next_O_Å": 2.6, "between_those_O_Å": 2.81, "nearest_O's_metals": "Zn at 1.98 Å (4 O), Zn at 2.10 Å (4 O), Zn at 2.12 Å (4 O)", "Bader_charge_e": 0.57}], "trapped_electrons": {"of_the_highest_filled_level": "Zn with 3 O has 14% (and gains 0.44 e), In with 4 O has 10% (and gains 0.38 e), Zn with 4 O has 8% (and gains 0.14 e)", "closest_of_those_metals": "Zn–In at 2.46 Å, against 2.86 in the perfect film"}, "H's_wavenumbers_cm⁻¹": [3653, 785, 723], "film's_change": {"furthest_move": "O by 1.18 Å", "move_over_0.5_Å": "2 O and 1 Zn", "bonds_broken": "1 In–O and 1 Zn–O", "bonds_made": "2 Zn–O"}, "atoms_within_3.5_Å_xyz": "H 0.00 0.00 0.00; O 0.58 0.56 -0.54; Zn -0.49 1.67 -1.79; Zn 1.35 2.01 0.77; O 1.63 -2.02 -0.20; Zn 1.93 -0.61 -1.67; O -2.28 -1.20 1.00; Zn -2.60 -0.80 -0.84; O -2.30 1.08 -1.40; Zn 0.15 -2.70 -1.26; O -0.29 2.74 1.37; O -1.48 -1.87 -2.02; Zn 0.88 -2.68 1.43; O 2.73 0.83 1.56; O 0.55 -1.55 3.02", "formation_energy_eV": {"r²SCAN": 0.98, "HSE06": 0.77, "DD-PBE0": 0.47, "HISS": 0.57, "HSE06, relaxed": 0.73}, "notes": ["Here, in r²SCAN, the highest filled level lies over the conduction edge or within 0.3 eV of it, so in a larger cell the band may take its electrons."]}, {"hydrogen_is": "a hydroxyl", "hydrogen": [{"nearest_O_Å": 0.985, "next_O_Å": 2.71, "between_those_O_Å": 3.48, "nearest_O's_metals": "Zn at 1.99 Å (4 O), Zn at 2.05 Å (4 O), In at 2.25 Å (6 O)", "Bader_charge_e": 0.48}], "trapped_electrons": {"of_the_highest_filled_level": "In with 4 O has 14% (and gains 0.54 e)"}, "H's_wavenumbers_cm⁻¹": [3225, 713, 656], "film's_change": {"furthest_move": "O by 0.65 Å", "move_over_0.5_Å": "1 O", "bonds_broken": "1 In–O"}, "atoms_within_3.5_Å_xyz": "H 0.00 0.00 0.00; O -0.08 0.77 -0.61; In 0.24 -2.14 0.60; Zn -2.00 0.81 -1.32; Zn 0.93 0.72 -2.33; O 1.82 -0.84 1.83; In 0.78 2.68 0.23; O 0.16 1.84 2.21; Zn 0.85 0.24 3.10; Zn 3.10 0.36 0.86; O -3.07 1.23 0.30; O -2.02 -0.71 -2.56; In -1.86 2.14 1.81", "formation_energy_eV": {"r²SCAN": 1.17, "HSE06": 1.11, "DD-PBE0": 0.86, "HISS": 1.08, "HSE06, relaxed": 1.04}, "notes": ["Here, in r²SCAN, HSE06, DD-PBE0, HISS and relaxed HSE06, the highest filled level lies over the conduction edge or within 0.3 eV of it, so in a larger cell the band may take its electrons."]}], "that_level_with_the_lower_of_H⁻_and_a_hydroxyl_beside_two_trapped_electrons_eV": {"r²SCAN": 1.19, "HSE06": 0.98, "DD-PBE0": 0.67, "HISS": 0.71, "HSE06, relaxed": 0.94}, "methods_agree_on_that_one's_sign": true, "note_on_it": "In r²SCAN it rests on a shallow trap, whose electrons the band may take in a larger cell.", "notes": ["The defect was undone at 91 minima of charge +1, and the film gained under 0.05 eV at each."], "run_times": ["rough r²SCAN relaxations of a search, in our DFT code, 48 runs (154 atoms): 67 to 505 s each on 8 vCPUs (AMD EPYC, Intel Xeon).", "r²SCAN single points at the search's sites, with the search for lower states, in our DFT code, 4 runs (154 atoms): 33 to 105 s each on one H200.", "rough r²SCAN relaxations of a search, in our DFT code, 20 runs (153 to 154 atoms): 7 to 57 s each on one H200.", "r²SCAN relaxation and single point, in our DFT code, 8 runs (153 to 154 atoms): 11 to 19 s each on one H200.", "single points in HSE06, DD-PBE0, HISS, with the search for lower states, in our DFT code, 20 runs (153 to 154 atoms): 33 to 63 s each on one H200.", "HSE06 relaxation and single point, in our DFT code, 8 runs (153 to 154 atoms): 19 to 32 s each on one H200.", "single points in r²SCAN, HSE06, DD-PBE0, HISS, with the search for lower states, in our DFT code (153 atoms): 113 s on one H200.", "single points in HSE06, with the search for lower states, in our DFT code (153 atoms): 38 s on one H200.", "the whole cell's rough r²SCAN force constants, by finite differences, in our DFT code, 17 runs (154 atoms): 99 to 153 s each on one H200.", "r²SCAN saddle search and single point, in our DFT code, 12 runs (154 atoms): 12 to 22 s each on one H200.", "HSE06 saddle search and single point, in our DFT code, 12 runs (154 atoms): 24 to 38 s each on one H200.", "the molecule H₂ in each method, in our DFT code (2 atoms): 55 s on one H200.", "r²SCAN saddle search and single point, in our DFT code, 7 runs (154 atoms): 186 to 570 s each on 8 vCPUs (AMD EPYC, Intel Xeon).", "single points in HSE06, DD-PBE0, HISS, with the search for lower states, in our DFT code, 10 runs (154 atoms): 35 to 61 s each on one H100.", "HSE06 saddle search and single point, in our DFT code, 7 runs (154 atoms): 28 to 35 s each on one H100.", "the whole cell's rough r²SCAN force constants, by finite differences, in our DFT code, 7 runs (154 atoms): 123 to 151 s each on one H100.", "r²SCAN force constants by finite differences, in our DFT code, 7 runs (154 atoms): 9 to 19 s each on one H200.", "rough r²SCAN relaxations of a search, in our DFT code, 107 runs (153 to 154 atoms): 62 to 2,347 s each on 4 vCPUs (AMD EPYC, Intel Xeon).", "r²SCAN relaxation and single point, in our DFT code, 3 runs (154 atoms): 172 to 536 s each on 8 vCPUs (AMD EPYC, Intel Xeon).", "HSE06 relaxation and single point, in our DFT code, 3 runs (154 atoms): 23 to 25 s each on one H100.", "r²SCAN force constants by finite differences, in our DFT code, 3 runs (154 atoms): 309 to 689 s each on 8 vCPUs (AMD EPYC, Intel Xeon)."]}